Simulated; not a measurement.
{"formula": "Sc2ZrIr", "space_group": "Cmcm", "property": "orbital make-up of the electronic states", "method": {"name": "r²SCAN, with Löwdin's projections of the states", "program": "our DFT code", "known_error": "In our tests on 61 crystals, our DFT code and VASP agreed within 0.05 eV on a centre and 1 point on a share nine times in ten, but another choice of orbitals often changes a share by 10 to 60% of itself, and typically moves a centre by 0.1 eV, or by 0.3 for an early metal's d and 0.7 for a metal's p."}, "notes": ["Our DFT code projects the states on free atoms' orbitals, made orthogonal by Löwdin's method, and our own script averages over energy, so counts and shares are approximate.", "A shell's centre is the mean energy of the middle 80% of its filled states, over all its element's atoms, and its marks are the means around their 10% and 90% points. Its count includes its share of the bonds, so a formally empty shell has one too.", "Energies are from the Fermi level, and states are counted down to −12 eV, or −17 for Sc 3d and Zr 4d. A shell may have gaps between its marks, so its centre is a mean and needn't be a level. Weight in a distant band can pull a mark far out, and the centre too.", "Densities of states are of both spins, and are converged to about 5%, except beside narrow peaks and in dips. Those at the Fermi level are averaged over about 0.1 eV, so beside a steep edge they take in its tail.", "The rest of the states lies in shells that aren't named, such as most elements' outer s, or in no orbital, as between the atoms. Most metals' empty p shells aren't projected on, so their neighbours' counts and shares take in part of that weight.", "The d shell of Sc is wide enough to take in part of the neighbours' states, so its weight in the filled states and at the Fermi level can be too high.", "These states are calculated without spin–orbit coupling, which would split Ir 5d."], "structure": {"cell": {"a": 3.487, "b": 11.149, "c": 8.739}, "sites": [["Sc", "8f", 0, 0.1368, 0.0653], ["Zr", "4c", 0, 0.4372, 0.25], ["Ir", "4c", 0, 0.7546, 0.25]], "relaxed_in": "r²SCAN", "starting_structure": "a calculated one from the Alexandria database"}, "values": {"filled_shells": {"Sc 3d": {"electrons_per_atom": 1.8, "centre_eV": -1.75, "lower_mark_eV": -3.8, "upper_mark_eV": -0.2}, "Zr 4d": {"electrons_per_atom": 3.1, "centre_eV": -1.72, "lower_mark_eV": -3.9, "upper_mark_eV": -0.3}, "Ir 5d": {"electrons_per_atom": 8.1, "centre_eV": -3.22, "lower_mark_eV": -3.9, "upper_mark_eV": -2.0}}, "states_at_the_fermi_level_per_eV_per_atom": 0.89, "mean_states_per_eV_per_atom_in_ranges_from_the_fermi_level": {"−1.5 to 0 eV": 0.81, "−0.3 to 0 eV": 0.93, "0 to 0.3 eV": 1.05, "0 to 1.5 eV": 1.16}, "shares_at_the_fermi_level_percent": {"Sc 3d": 43, "Zr 4d": 29, "Ir 5d": 7, "the rest": 21}, "states_at_the_fermi_level_per_eV_per_atom_of_its_element": {"Sc 3d": 0.77, "Zr 4d": 1.02, "Ir 5d": 0.25}}, "ground_state": {"method": "r²SCAN", "program": "our DFT code", "energy_above_hull_meV_per_atom": 88, "magnetic_order": "none"}, "notes_on_the_results": {"notes": ["Within 1.5 eV of the Fermi level the density of states, per eV and atom and averaged over about 0.1 eV, is highest (1.39) at +1.40 eV. Within 1.5 eV of the Fermi level it is lowest (0.46) at −1.30 eV."]}, "run_times": {"this_property": ["Our DFT code, r²SCAN single point with density of states (8 atoms, 484 k-points, 3,200-point k-mesh for the density of states): 53 s on 16 vCPUs (Intel Xeon)."]}}